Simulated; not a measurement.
{"formula": "Bi2WO6", "space_group": "Pca2_1", "property": "the band gap as a Kohn–Sham gap plus an explicit derivative discontinuity", "method": {"name": "the GLLB-SC potential, starting from the crystal as relaxed in r²SCAN", "program": "GPAW 26.7.0", "run_in": "GLLB-SC", "in_general": "Kuisma and colleagues' potential (2010) models exact exchange, and jumps when an electron is added. It runs self-consistently on the ground state's structure, in any antiferromagnetic order, without spin–orbit coupling. Against measured gaps (Tran and Blaha's list, 2017), at measured cells, ours err by 0.35 eV without bias for 29 common s–p semiconductors. They average 0.8 eV too high for 19 wide-gap insulators, and 0.9 too low for four copper(I) compounds. GPAW gives the levels and the discontinuity, and our own scripts find the band edges. Any check in JDFTx uses pseudopotentials from an atomic solver of our own, since it can't read GPAW's files."}, "structure": {"cell": {"a": 5.48, "b": 16.569, "c": 5.5}, "sites": [["Bi", "4a", 0.0228, 0.0768, 0], ["Bi", "4a", 0.0242, 0.5768, 0.4917], ["W", "4a", -0.0042, 0.7503, 0.0297], ["O", "4a", 0.0701, 0.1422, 0.6092], ["O", "4a", 0.0755, 0.643, 0.0977], ["O", "4a", 0.2149, 0.7694, 0.7952], ["O", "4a", 0.2283, 0.2688, 0.8498], ["O", "4a", 0.2356, 1.0003, 0.2863], ["O", "4a", 0.2352, 0.5005, 0.7766]], "relaxed_in": "r²SCAN", "starting_structure": "a measured one from the Crystallography Open Database"}, "values": {"band_gap_in_GLLB-SC_in_eV": 3.52, "excess_of_the_least_direct_gap_over_the_band_gap_in_GLLB-SC_in_eV": 0}, "notes_on_the_results": {"notes": ["Band gap in GLLB-SC, by GPAW, on the structure that r²SCAN gave: 3.52 eV, direct, at Γ.", "The Kohn–Sham levels lie 2.73 eV apart, and the derivative discontinuity raises the empty ones by 0.79 eV.", "Band gap in r²SCAN itself, by our DFT code in the ground state: 2.57 eV, direct, at Γ."]}, "run_times": {"this_calculation": ["GPAW, GLLB-SC ground state and band-edge search (36 atoms, 18 k-points): 39 min on 16 vCPUs (Intel Xeon)."]}}